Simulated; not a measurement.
{"formula": "CsNa2Pb2Br7", "space_group": "I4/mmm", "property": "effective masses", "method": {"name": "r²SCAN+rVV10 without spin–orbit coupling or phonons, as the bare bands' conductivity masses, averaged over each edge's carriers at 300 K", "program": "The DFT code and BoltzTraP2 26.3.1", "known_error": "Without spin–orbit coupling, masses in compounds of Tl, Pb, Bi, Po or At can be far off, and in our tests on two lead chalcogenides were about four times the measured ones or more."}, "notes": ["A carrier's mass is the harmonic mean over directions.", "The distance to the next band is the least at one k-point, among the states within 0.1 eV of the edge.", "Spin–orbit coupling on its heavy atoms can change the masses markedly.", "Values are capped at 50 mₑ. A heavier mass is only rough, and the interpolation's noise can make it far too light.", "Coordinates of k are in the reciprocal axes of the conventional cell.", "The remaining notes are on the crystal's structure and ground state.", "Without spin–orbit coupling, the gap in r²SCAN+rVV10 of a halide of Tl or Pb is typically about 10% too narrow.", "With spin–orbit coupling a gap in r²SCAN+rVV10 is usually too narrow, so it needn't be nearer the real one than the gap without."], "values": {"electron_mass_mₑ": 0.33, "electron_masses_by_direction_mₑ": {"in the ab plane": 0.23, "along c": 2.2}, "electron_density_of_states_mass_mₑ": 0.65, "effective_density_of_conduction_states_at_300_K_per_cm3": 1.3e+19, "conduction_bottom_at": "zone-boundary point k = (0.5, 0.5, 0)", "distance_to_the_next_conduction_band_eV": 0.0, "hole_mass_mₑ": 0.32, "hole_masses_by_direction_mₑ": {"in the ab plane": 0.21, "along c": "over 50"}, "hole_density_of_states_mass_mₑ": 0.81, "effective_density_of_valence_states_at_300_K_per_cm3": 1.8e+19, "valence_top_at": "zone-boundary point k = (0.5, 0.5, 0)", "distance_to_the_next_valence_band_eV": 0.3}, "structure": {"cell": {"a": 5.938, "c": 23.34}, "sites": [["Cs", "2a", 0, 0, 0], ["Na", "4d", 0, 0.5, 0.25], ["Pb", "4e", 0, 0, 0.3749], ["Br", "2b", 0, 0, 0.5], ["Br", "4e", 0, 0, 0.2455], ["Br", "8g", 0, 0.5, 0.1207]], "relaxed_in": "r²SCAN+rVV10", "starting_structure": "a calculated one from the Alexandria database"}, "ground_state": {"method": "r²SCAN+rVV10", "program": "dft", "energy_above_hull_meV_per_atom": 42, "magnetic_order": "none"}, "notes_on_the_results": {"notes": ["Holes, whose edge lies at the zone-boundary point k = (0.5, 0.5, 0): 0.21 mₑ in the ab plane and 2100 along c, with a harmonic mean of 0.32. Their density-of-states mass, with all bands and valleys, is 0.81 mₑ. At the edge's own wavevector, the next band lies 0.31 eV lower. Among the states within 0.1 eV of the edge, that vertical distance falls to about 0.30 eV.", "The remaining notes are on the crystal's structure and ground state.", "The crystal's relaxation began in space group Imm2 with 12 atoms in the primitive cell, and ended within 0.03 Å of the higher symmetry of space group I4/mmm."]}, "run_times": {"this_property": ["r²SCAN+rVV10 single point with band energies, 6 runs (12 atoms, 25 k-points): from 8 s (bands at 32 k-points) to 34 s (bands at 320 k-points) on 16 vCPUs, summing to 2.0 min.", "BoltzTraP2, band interpolation and Boltzmann transport (12 atoms, 6 bands, 645 irreducible k-points): 9 s on 4 vCPUs (Intel Xeon).", "Together these used 33 vCPU-minutes."]}}